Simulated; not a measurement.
{"formula": "Zr3RuO", "space_group": "Cmcm", "property": "surface energy and work function", "of": {"face": "(0 2 1)", "termination": "half a plane of O, with Zr at 0.81 Å beneath it as cut"}, "method": {"name": "r²SCAN on a slab", "program": "dft", "known_error": "In our r²SCAN tests, work functions were 0.2 eV too low on average and up to 0.7 (37 faces of 16 crystals), and five elements' mean surface energies within 21% of measurement; compounds' are untested."}, "notes": ["The surface stress is rough: in our test on one face of a metal, it went from 0.8 to 1.9 N/m with the mesh and the thickness.", "The cut leaves half of one plane on each side, and a face that ends in a whole plane can have very different values.", "The cut breaks 25.8 Zr–Zr (3.23 to 3.40 Å), 11.5 Zr–Ru (2.72 Å) and 8.6 Zr–O (2.32 Å) bonds per nm², for the two new faces together.", "The slab is bare and stoichiometric. A learned potential (PET-OMat) chose its cut and starting positions, from which r²SCAN relaxed it. A reconstruction may have been missed, and no other thickness was tried."], "structure": {"cell": {"a": 3.296, "b": 11.431, "c": 8.915}, "sites": [["Zr", "4c", 0, 0.0573, 0.25], ["Zr", "8f", 0, 0.3645, 0.0596], ["Ru", "4c", 0, 0.7464, 0.25], ["O", "4a", 0, 0, 0]], "relaxed_in": "r²SCAN", "starting_structure": "a calculated one from the Open Quantum Materials Database", "slab": {"atoms": 60, "thickness_A": 14.4, "surface_cell": {"a": 6.59, "b": 10.72, "gamma": 81.2}}}, "values": {"surface_energy_J_per_m2": 2.0, "work_function_eV": 3.81, "tensile_surface_stress_averaged_over_directions_N_per_m": 0.6, "outer_atoms_move_out_from_slab_middle_A": {"O": -0.35}}, "ground_state": {"method": "r²SCAN", "program": "dft", "energy_above_hull_meV_per_atom": 50, "magnetic_order": "none"}, "notes_on_the_results": {"notes": ["Another cut of this face gives 1.99 J/m², as the mean of its two sides.", "Another cut of this face gives 1.97 J/m², as the mean of its two sides."]}, "run_times": {"this_property": ["The learned potential PET-OMat, first guess at the structure, which DFT may not use (10 atoms): 12 s on 4 vCPUs (AMD EPYC).", "The learned potential PET-OMat, screening and relaxations of candidate slabs, 3 runs (at most 112 atoms): from 48 s (1 face) to 3.2 min (13 faces) on 16 vCPUs, summing to 5.1 min.", "r²SCAN relaxation in a fixed cell, 2 runs (30 atoms, 55 k-points, cell with vacuum, 7 steps): 5.2 to 7.4 min each on 4 vCPUs (Intel Xeon).", "r²SCAN single point, 4 runs: from 91 s (10 atoms, 1,428 k-points) to 7.2 min (30 atoms, 119 k-points, cell with vacuum) on 4 vCPUs (Intel Xeon), summing to 16 min.", "r²SCAN relaxation in a fixed cell, 4 runs (cell with vacuum): from 60 s (40 atoms, 42 k-points, 7 steps) to 3.6 min (60 atoms, 24 k-points, 7 steps) on 16 vCPUs, summing to 10 min.", "r²SCAN single point, 7 runs: from 60 s (40 atoms, 90 k-points, cell with vacuum) to 3.4 min (60 atoms, 51 k-points, cell with vacuum) on 16 vCPUs, summing to 11 min.", "Together these used 9.0 vCPU-hours.", "These runs were for 6 cuts of its faces together."]}}